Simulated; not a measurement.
{"kind": "a ferroelectric domain wall in a random alloy", "material": "Al₀.₅₈₃Y₀.₄₁₇N", "phase": "wurtzite (P6₃mc), whose non-polar parent has flat hexagonal layers. That phase is assumed, and needn't be the stable one, nor switch in practice", "condition": "on its own relaxed lattice", "wall": "180° wall on (11-20), the armchair inversion boundary", "method": "Plane-wave PAW DFT at 0 K, with no applied field and no zero-point energy, in the DFT code, whose builds are named with the runs below. The main method is r²SCAN+rVV10, on whose forces the structures were relaxed. The periodic cell has 240 sites and two walls, and is 26 Å long. It holds one random arrangement (number 1), with the guests spread evenly over the planes, and its lattice is the single domain's, relaxed in the host's shape. The wall's energy is the mean of four walls, from two cells in which the domains have changed places, so that the alloy's local preference for either domain cancels. One wall was then put at four places, 1.7 Å apart, which climbing elastic bands join, with the wall held flat, so that all the rows of atoms in one plane reverse together. A wall that moves row by row meets lower barriers. The learned potential PET-MAD proposed starts and steps. It relaxed 6 shaken copies of each single domain, 11 of each place of the wall and several starting paths for each band, and DFT tried the lowest. A copy of a single domain in which a row had reversed wasn't counted, though in a rich alloy one can be lower. The values in r²SCAN, PBEsol, LDA and HSE06 are single points on the main method's structures, stretched as each one's lattice of the pure host is, which tend to agree better than separate relaxations would. In a rich alloy the pure host's stretch leaves the other methods under stress. The DFT code's energies are on a shifted 2×2×1 k-mesh, at a cutoff of 540 eV (510 in HSE06). Its search for lower electronic states was on for each of those points, which were closed shells, without spin.", "numerical_checks": "One arrangement in a small cell is only a sample. Along one series of AlScN the wall's energy strayed from a smooth trend by up to about 20%. Barriers hold only for the cell that is named, since in AlN eight lone defects' effects on one changed by 100% of their mean size, on average, in a cell of twice the area.", "series": ["The 180° wall on (11-20), the armchair inversion boundary, in AlN alloyed with Y, in arrangement 1, changing the share of its Al that is replaced", "The 180° wall on (11-20), the armchair inversion boundary, in AlN with about 42% of its Al replaced, in arrangement 1, changing the guests"], "lab_check": "No measured barrier or binding energy was found, nor any directly measured wall energy, so those are unchecked. The main method met five of six marks on walls' structure and gap, which were set beforehand. At GaN's (10-10) wall one domain's Ga layers lie 7.5 pm along c from the other's N layers, against a measured 8 ± 1 (7% less), and the wall expands by 4.7 pm, against 0 ± 4, which is the miss (1.7% of the planes' spacing; Labat et al., doi:10.1021/acsnano.5b03857). That plane is lower than (11-20), as is seen. The gap there is unchanged within 0.4%, where luminescence suggests a fall of 0.55% (arXiv:1607.04036). That met its mark only barely, so small changes of a gap shouldn't be trusted. In GaN with 31% Sc, the steps between facing columns are 2% larger for the metals, and 15% smaller for N, than those imaged in a film that its authors modelled at that share (arXiv:2312.08645).", "wall_energy_mJ_per_m2": {"r²SCAN+rVV10": 158, "r²SCAN": 154, "PBEsol": 139, "LDA": 147, "HSE06": 148}, "mean_barrier_of_the_three_steps_in_both_directions_mJ_per_m2": {"r²SCAN+rVV10": 170, "r²SCAN": 170, "PBEsol": 148, "LDA": 157, "HSE06": 166}, "agreement": "The methods agree on the sign of the wall's energy, and span 12% of the largest value. The methods agree on the sign of the mean barrier to one step of the wall, and span 13% of the largest value.", "frame": "The wall lies in the xy plane, with the domain A above it and B below, and a step moves it upwards, so that B grows. From the non-polar parent, A's cations are shifted against its anions towards +x, and B's towards −x, and at a 90° wall both towards +z as well. A row is a line of atoms along x.", "steps": [{"band": 1, "cations_in_the_rows_that_reverse": {"Al": 5, "Y": 3}, "barrier_upwards_and_downwards_eV": {"r²SCAN+rVV10": [1.329, 1.545], "r²SCAN": [1.336, 1.54], "PBEsol": [1.186, 1.33], "LDA": [1.22, 1.392], "HSE06": [1.335, 1.501]}}, {"band": 2, "cations_in_the_rows_that_reverse": {"Y": 4, "Al": 4}, "barrier_upwards_and_downwards_eV": {"r²SCAN+rVV10": [1.262, 1.194], "r²SCAN": [1.263, 1.187], "PBEsol": [1.099, 1.072], "LDA": [1.162, 1.122], "HSE06": [1.216, 1.155]}}, {"band": 3, "cations_in_the_rows_that_reverse": {"Al": 5, "Y": 3}, "barrier_upwards_and_downwards_eV": {"r²SCAN+rVV10": [0.751, 1.693], "r²SCAN": [0.776, 1.693], "PBEsol": [0.694, 1.444], "LDA": [0.712, 1.522], "HSE06": [0.774, 1.639]}}], "in_r²SCAN+rVV10": {"lattice_Å": {"a": 3.42, "c": 5.166}, "shift_between_the_domains_as_a_share_of_the_pure_host's": 0.878, "wall's_area_in_the_cell_Å2": 122.4, "pure_host's_wall_energy_mJ_per_m2": 299, "bonds_and_charges": {"about": "An ion's neighbours are the counter-ions within 1.27 times the mean of its three shortest bonds.", "in_a_single_domain": {"Al": {"ions_by_number_of_neighbours": {"3": 1, "4": 69}, "shortest_mean_longest_bond_Å": [1.811, 1.938, 2.099], "least_and_most_Bader_charge": [2.42, 2.5]}, "N": {"least_and_most_Bader_charge": [-2.5, -1.87]}, "Y": {"ions_by_number_of_neighbours": {"4": 36, "5": 14}, "shortest_mean_longest_bond_Å": [2.137, 2.268, 2.825], "least_and_most_Bader_charge": [1.91, 2.01]}}, "within_2.9_Å_of_the_walls": {"Al": {"ions_by_number_of_neighbours": {"3": 1, "4": 37}, "shortest_mean_longest_bond_Å": [1.813, 1.928, 2.135], "least_and_most_Bader_charge": [2.43, 2.5]}, "N": {"least_and_most_Bader_charge": [-2.49, -2.03]}, "Y": {"ions_by_number_of_neighbours": {"4": 16, "5": 10}, "shortest_mean_longest_bond_Å": [2.135, 2.276, 2.75], "least_and_most_Bader_charge": [1.92, 2.02]}}}}, "gap_on_the_k-mesh,_which_misses_Γ,_in_a_single_domain_and_with_the_walls_eV": {"r²SCAN+rVV10": [3.08, 2.94], "HSE06": [3.87, 3.74]}, "structure_in_r²SCAN+rVV10": {"about": "The atoms within 2.9 Å of the plane where the domains were joined, in Å.", "cell": [[10.332, 0.0, 0.0], [0.0, 11.848, 0.0], [-0.055, 2.432, 25.55]], "atoms": ["Y -0.007 4.989 -2.636", "Al 2.279 6.865 -2.510", "N 0.413 7.176 -2.508", "N 2.538 4.839 -2.621", "Y -0.187 10.927 -2.688", "Al 2.285 1.155 -2.582", "N 0.396 1.282 -2.580", "N 2.721 11.141 -2.626", "Y 4.897 5.073 -2.471", "Al 7.581 6.867 -2.402", "N 5.758 7.137 -2.127", "N 8.030 5.075 -2.455", "Y 5.032 11.016 -2.600", "Al 7.546 1.051 -2.821", "N 7.777 10.962 -2.766", "Al -0.277 2.096 -0.990", "Al 2.269 3.845 -0.863", "N 0.412 3.777 -0.894", "N 2.854 2.029 -0.903", "Al -0.192 7.868 -0.849", "Y 2.504 9.754 -0.861", "N 0.118 9.713 -0.904", "N 2.953 7.501 -0.913", "Y 5.099 2.057 -0.985", "Al 7.623 4.041 -0.940", "N 5.740 4.083 -0.730", "N 8.083 2.173 -1.306", "Al 4.824 7.871 -0.700", "Y 7.522 9.605 -0.969", "N 5.154 9.750 -0.611", "N 8.291 7.571 -0.869", "Y 0.112 10.985 0.882", "Al 2.947 1.017 0.793", "N -0.241 1.355 0.841", "N 2.338 11.125 0.863", "Y 0.221 4.847 0.969", "Al 2.936 6.770 0.833", "N -0.124 7.055 0.914", "N 2.591 4.838 0.874", "Al 5.571 10.802 0.919", "Y 7.872 1.239 0.793", "N 4.969 0.725 0.826", "N 7.541 10.926 0.794", "Y 5.737 5.169 1.164", "Al 8.352 6.782 0.803", "N 4.783 7.156 1.012", "N 8.062 4.775 0.853", "Al 0.420 7.907 2.502", "Y 2.972 9.981 2.606", "N -0.190 9.675 2.631", "N 2.287 7.865 2.271", "Al 0.377 1.974 2.595", "Al 2.995 3.857 2.531", "N -0.272 3.690 2.768", "N 2.464 1.936 2.507", "Al 5.571 7.895 2.483", "Y 7.874 9.770 2.604", "N 5.352 9.880 2.711", "N 7.413 7.617 2.183", "Y 5.318 1.847 2.742", "Al 8.211 3.767 2.615", "N 4.830 3.945 2.727", "N 7.537 1.992 2.886"]}, "run_times": ["r²SCAN+rVV10 relaxation of the unit cell, with starts or steps proposed by the learned potential PET-MAD, and its Berry phases (4 atoms): 26 s on 8 vCPUs (AMD EPYC).", "r²SCAN+rVV10 relaxations and elastic bands of a clean wall in the DFT code, with starts or steps proposed by the learned potential PET-MAD (60 atoms): 322 s on 8 vCPUs (AMD EPYC).", "r²SCAN+rVV10 single points, with a search for lower electronic states (60 atoms): 61 s on 8 vCPUs (AMD EPYC).", "r²SCAN+rVV10 relaxations of the alloy's two single domains, in the DFT code, with starts or steps proposed by the learned potential PET-MAD (240 atoms): 1,065 s on 16 vCPUs (AMD EPYC).", "r²SCAN+rVV10 relaxations of the alloy with the wall at one place, in the DFT code, with starts or steps proposed by the learned potential PET-MAD, 5 runs (240 atoms): 364 to 548 s each on 16 vCPUs (AMD EPYC, Intel Xeon).", "r²SCAN+rVV10 elastic bands of one step of the wall, in the DFT code, with starts or steps proposed by the learned potential PET-MAD, 3 runs (240 atoms): 2,950 to 3,586 s each on 16 vCPUs (AMD EPYC).", "r²SCAN+rVV10 single points, with a search for lower electronic states (240 atoms): 2,436 s on 16 vCPUs (AMD EPYC).", "r²SCAN relaxation of the unit cell, with starts or steps proposed by the learned potential PET-MAD, and its Berry phases (4 atoms): 22 s on 8 vCPUs (AMD EPYC).", "r²SCAN single points, with a search for lower electronic states (240 atoms): 1,867 s on 16 vCPUs (AMD EPYC).", "PBEsol relaxation of the unit cell, with starts or steps proposed by the learned potential PET-MAD, and its Berry phases (4 atoms): 20 s on 8 vCPUs (AMD EPYC).", "PBEsol single points, with a search for lower electronic states (240 atoms): 469 s on 16 vCPUs (AMD EPYC).", "LDA relaxation of the unit cell, with starts or steps proposed by the learned potential PET-MAD, and its Berry phases (4 atoms): 17 s on 8 vCPUs (AMD EPYC).", "LDA single points, with a search for lower electronic states (240 atoms): 484 s on 16 vCPUs (AMD EPYC).", "HSE06 relaxation of the unit cell, with starts or steps proposed by the learned potential PET-MAD (4 atoms): 19 s on 8 vCPUs (AMD EPYC).", "HSE06 single points, with a search for lower electronic states (240 atoms): 200 s on one H200."]}